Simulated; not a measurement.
{"formula": "Cs2KPb2Cl7", "space_group": "I4/mmm", "property": "electric field gradients and quadrupole couplings", "method": {"name": "r²SCAN+rVV10", "program": "dft", "known_error": "In our tests on 74 crystals, 83 quadrupole couplings of various elements lay typically 10% from the measured ones, and within 25% four times in five, though small ones can be far off."}, "notes": ["The gradients are for atoms at rest. Vzz is the tensor's principal value of largest size. A coupling is the size of eQVzz/h, for the isotope's tabulated quadrupole moment Q (Stone, IAEA, INDC(NDS)-0833, 2021). A site's number counts its element's sites in the structure's order.", "Spin–orbit coupling is left out, which can move the gradients at and beside Pb. In our tests it moved some heavy elements' by next to nothing, and Bi's in Bi₂Se₃ by over half.", "We haven't compared a gradient at Pb with measurement, so the known error doesn't cover it.", "The remaining notes are on the crystal's structure and ground state.", "Without spin–orbit coupling, the gap in r²SCAN+rVV10 of a halide of Tl or Pb is typically about 10% too narrow.", "With spin–orbit coupling a gap in r²SCAN+rVV10 is usually too narrow, so it needn't be nearer the real one than the gap without."], "values": {"sites": {"Cs": {"Vzz_1e21_V_per_m2": -4.57, "asymmetry": 0.0, "isotope": "133Cs", "quadrupole_coupling_size_MHz": 0.379, "highest_NQR_line_MHz": 0.081}, "K": {"Vzz_1e21_V_per_m2": 0.26, "asymmetry": 0.0, "isotope": "39K", "quadrupole_coupling_size_MHz": 0.377, "highest_NQR_line_MHz": 0.188}, "Pb": {"Vzz_1e21_V_per_m2": -4.53, "asymmetry": 0.0}, "Cl1": {"Vzz_1e21_V_per_m2": 8.2, "asymmetry": 0.0, "Vzz_axis": "along c (towards a neighbouring Pb)", "isotope": "35Cl", "quadrupole_coupling_size_MHz": 16.2, "highest_NQR_line_MHz": 8.1}, "Cl2": {"Vzz_1e21_V_per_m2": 3.53, "asymmetry": 0.0, "Vzz_axis": "along c (towards a neighbouring Pb)", "isotope": "35Cl", "quadrupole_coupling_size_MHz": 6.97, "highest_NQR_line_MHz": 3.48}, "Cl3": {"Vzz_1e21_V_per_m2": 7.02, "asymmetry": 0.15, "Vzz_axis": "at right angles to c (towards a neighbouring Pb)", "isotope": "35Cl", "quadrupole_coupling_size_MHz": 13.9, "highest_NQR_line_MHz": 6.97}}}, "structure": {"cell": {"a": 5.583, "c": 28.037}, "sites": [["Cs", "4e", 0, 0, 0.1787], ["K", "2a", 0, 0, 0], ["Pb", "4e", 0, 0, 0.3997], ["Cl", "2b", 0, 0, 0.5], ["Cl", "4e", 0, 0, 0.2985], ["Cl", "8g", 0, 0.5, 0.091]], "relaxed_in": "r²SCAN+rVV10", "starting_structure": "a calculated one from the Alexandria database"}, "ground_state": {"method": "r²SCAN+rVV10", "program": "dft", "energy_above_hull_meV_per_atom": 73, "magnetic_order": "none"}, "notes_on_the_results": {"notes": ["By Löwdin's projections, Cl1's p orbital along the axis of Vzz holds 1.71 electrons, and the two across it 1.94 each on average; Cl2's p orbital along the axis of Vzz holds 1.77 electrons, and the two across it 1.88 each on average; Cl3's p orbital along the axis of Vzz holds 1.71 electrons, and the two across it 1.90 each on average. These counts move charge from anions to cations, so they compare only between sites with like neighbours, and to about 0.03 electron. In our tests such counts followed large changes of a gradient, but not always those of about 10%."]}, "run_times": {"this_property": ["r²SCAN+rVV10 single point with electric field gradients (12 atoms, 100 k-points): 23 s on 4 vCPUs (Intel Xeon).", "r²SCAN+rVV10 single point (12 atoms, 100 k-points): 26 s on 4 vCPUs (Intel Xeon).", "Together these used 3.3 vCPU-minutes."]}}